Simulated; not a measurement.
{"formula": "K2Zn2TeO6", "space_group": "C2/m", "property": "orbital make-up of the electronic states", "method": {"name": "r²SCAN, with Löwdin's projections of the states", "program": "our DFT code", "known_error": "In our tests on 61 crystals, our DFT code and VASP agreed within 0.05 eV on a centre and 1 point on a share nine times in ten, but another choice of orbitals often changes a share by 10 to 60% of itself, and typically moves a centre by 0.1 eV, or by 0.3 for an early metal's d and 0.7 for a metal's p."}, "notes": ["Our DFT code projects the states on free atoms' orbitals, made orthogonal by Löwdin's method, and our own script averages over energy, so counts and shares are approximate.", "A shell's centre is the mean energy of the middle 80% of its filled states, over all its element's atoms, and its marks are the means around their 10% and 90% points. Its count includes its share of the bonds, so a formally empty shell has one too.", "What a shell has below the lowest energy that is counted, as in the 2s bands of N, O and F, is left out, so its count can be short.", "In our tests against measurement (in arXiv:1505.05245 and arXiv:2007.11150), r²SCAN put the d states of Zn and Cd 1.6 to 3.2 eV too high.", "Energies are from the valence-band top, and states are counted down to −12 eV, or −17 for K 3p, Zn 3d and Te 5s. A shell may have gaps between its marks, so its centre is a mean and needn't be a level. Weight in a distant band can pull a mark far out, and the centre too.", "The shares of the highest filled and the lowest empty state are means over any states that are degenerate with them. Those within 0.3 eV can differ, since a flatter band nearby can outweigh that state.", "These states are calculated without spin–orbit coupling, which would split Te 5p.", "The remaining notes are on the crystal's structure and ground state.", "The gap in r²SCAN is typically 20 to 30% too narrow, by our tests."], "caution": "Some of these results are doubtful; see the notes after them.", "values": {"filled_shells": {"K 3p": {"electrons_per_atom": 5.9, "centre_eV": -12.44, "lower_mark_eV": -13.0, "upper_mark_eV": -12.1}, "Zn 3d": {"electrons_per_atom": 9.9, "centre_eV": -4.34, "lower_mark_eV": -5.3, "upper_mark_eV": -2.5}, "Te 5s": {"electrons_per_atom": 0.7, "centre_eV": -9.26, "lower_mark_eV": -9.4, "upper_mark_eV": -8.9}, "Te 5p": {"electrons_per_atom": 1.3, "centre_eV": -5.24, "lower_mark_eV": -5.9, "upper_mark_eV": -3.4}, "O 2p": {"electrons_per_atom": 5.2, "centre_eV": -2.49, "lower_mark_eV": -5.5, "upper_mark_eV": -0.5}}, "shares_within_0.3_eV_of_the_valence_band_top_percent": {"O 2p": 84, "Zn 3d": 14, "the rest": 2}, "shares_within_0.3_eV_of_the_conduction_band_bottom_percent": {"O 2p": 23, "Te 5s": 11, "the rest": 65}, "shares_of_the_highest_filled_state_percent": {"O 2p": 86, "Zn 3d": 13, "the rest": 1}, "shares_of_the_lowest_empty_state_percent": {"O 2p": 19, "Te 5s": 10, "the rest": 71}}, "structure": {"cell": {"a": 5.403, "b": 9.171, "c": 6.528, "beta": 108.76}, "sites": [["K", "4g", 0, 0.1765, 0], ["Zn", "4h", 0, 0.3348, 0.5], ["Te", "2c", 0, 0, 0.5], ["O", "4i", 0.2405, 0, 0.3322], ["O", "8j", 0.2139, 0.1543, 0.6739]], "relaxed_in": "r²SCAN", "starting_structure": "a calculated one, made by putting other elements into a structure from the Materials Project or the Crystallography Open Database and relaxing it with the learned potential PET-OMat"}, "ground_state": {"method": "r²SCAN", "program": "our DFT code", "energy_above_hull_meV_per_atom": 2, "magnetic_order": "none"}, "notes_on_the_results": {"notes": ["The highest energy at which K 3p holds most of the states is −11.95 eV, and the next band begins 2.40 eV above that.", "The rest of the states lies in shells that aren't named, such as most elements' outer s, or in no orbital, as between the atoms. At the conduction-band bottom it is so large that the named shells are a poor description. Most metals' empty p shells aren't projected on, so their neighbours' counts and shares take in part of that weight."]}, "run_times": {"this_property": ["Our DFT code, r²SCAN single point with density of states (11 atoms, 144 k-points, 1,521-point k-mesh for the density of states): 11 s on 16 vCPUs (AMD EPYC)."]}}